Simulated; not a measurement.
{"formula": "Sr2Pt3O8", "space_group": "R-3m", "property": "surface energy and band edges", "of": {"face": "(0 0 0 1)", "termination": "Sr, with 3 O at 1.26 Å beneath it as cut"}, "method": {"name": "r²SCAN on a slab, with HSE06 for the band edges that are marked so", "program": "dft", "known_error": "In our tests on ten faces, ionisation energies were on average 0.4 eV off in HSE06 and 0.8 in r²SCAN, and up to 1.1 and 1.7 too low (MgO), and seven faces' affinities 0.3 and 0.4 eV off on average, and up to 0.9 and 1.2; the surface energy is untested."}, "notes": ["The cut breaks 17.3 Sr–O (2.56 Å) bonds per nm², for the two new faces together.", "The slab is bare and stoichiometric. A learned potential (PET-OMat) chose its cut and starting positions, from which r²SCAN relaxed it, with its middle held. A reconstruction may have been missed.", "The values leave out spin–orbit coupling."], "caution": "The crystal's structure or ground state is in some doubt; see the notes after the results.", "structure": {"cell": {"a": 6.322, "c": 16.121}, "sites": [["Sr", "6c", 0, 0, 0.3559], ["Pt", "9d", 0.5, 0, 0.5], ["O", "6c", 0, 0, 0.1082], ["O", "18h", 0.1471, 0.8529, 0.2327]], "relaxed_in": "r²SCAN", "starting_structure": "a calculated one, made by putting other elements into a structure from the Materials Project or the Crystallography Open Database and relaxing it with the learned potential PET-OMat", "slab": {"atoms": 39, "thickness_A": 16.1, "surface_cell": {"a": 6.32, "b": 6.32, "gamma": 120.0}}}, "values": {"surface_energy_J_per_m2": 0.87, "ionisation_energy_eV": 2.08, "electron_affinity_eV": 1.09, "ionisation_energy_hse06_eV": 2.99, "electron_affinity_hse06_eV": 0.55, "gap_at_face_eV": 0.99, "tensile_surface_stress_averaged_over_directions_N_per_m": -0.1, "outer_atoms_move_out_from_slab_middle_A": {"Sr": -0.34}}, "ground_state": {"method": "r²SCAN", "program": "dft", "energy_above_hull_meV_per_atom": 0, "magnetic_order": "none"}, "notes_on_the_results": {"notes": ["The remaining notes are on the crystal's structure and ground state.", "In our tests on compounds of Rh, Ir, Pd, Pt or Au with oxygen or a halogen, so narrow a gap in r²SCAN was typically 45 to 65% narrower than HSE06's, which may itself be too wide."]}, "run_times": {"this_property": ["The learned potential PET-OMat, first guess at the structure, which DFT may not use (13 atoms): 8 s on 4 vCPUs (AMD EPYC).", "The learned potential PET-OMat, screening and relaxations of candidate slabs, 4 runs (at most 128 atoms): from 66 s (1 face) to 8.2 min (13 faces) on 16 vCPUs (AMD EPYC), summing to 15 min.", "r²SCAN relaxation in a fixed cell, 5 runs (cell with vacuum): from 16 s (39 atoms, 16 k-points, 4 steps) to 3.5 min (104 atoms, 18 k-points, 6 steps) on 16 vCPUs (Intel Xeon), summing to 8.9 min.", "r²SCAN single point, 5 runs: from 25 s (26 atoms, 9 k-points, cell with vacuum) to 50 s (13 atoms, 220 k-points) on 4 vCPUs (Intel Xeon), summing to 2.9 min.", "r²SCAN single point, 11 runs: from 18 s (39 atoms, 25 k-points, cell with vacuum) to 8.5 min (104 atoms, 36 k-points, cell with vacuum) on 16 vCPUs, summing to 30 min.", "r²SCAN single point with band energies, 2 runs (cell with vacuum): 38 s (39 atoms, 25 k-points, bands at 7 k-points) and 8.2 min (104 atoms, 36 k-points, bands at 15 k-points) on 16 vCPUs (Intel Xeon).", "r²SCAN single point with band energies, 2 runs (13 atoms, bands at 1 k-point): 13 s (108 k-points) and 13 s (100 k-points) on 4 vCPUs (Intel Xeon).", "HSE06 single point with band energies (13 atoms, 108 k-points, bands at 3 k-points): 49 s on 16 vCPUs (Intel Xeon).", "HSE06 single point, 2 runs (cell with vacuum): 49 s (26 atoms, 9 k-points) and 22 min (65 atoms, 8 k-points) on 16 vCPUs (Intel Xeon).", "Together these used 23 vCPU-hours.", "These runs were for 4 cuts of its faces together."]}}